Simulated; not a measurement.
{"formula": "Ba2YGaTe5", "space_group": "Cmc2_1", "property": "the gap in a hybrid that is tuned to an exact condition in this crystal", "method": {"name": "an optimally tuned hybrid, starting from the crystal as relaxed in r²SCAN+rVV10", "program": "Our DFT code; Quantum ESPRESSO 7.5 and the patched development version 8.0dev_s227 for the tuning; Wannier90 4.0.3", "run_in": "an optimally tuned hybrid with spin–orbit coupling", "in_general": "It is a PBE-based variant of Wing et al.'s hybrid (arXiv:2012.03278). Exact exchange has a share 1/ε∞ at long range. At short range it is tuned until removing an electron from a valence Wannier function costs its level's depth. Elements beyond Ni bring spin–orbit coupling. On 16 simple solids' measured cells, ours missed measured gaps by 0.13 eV on average, 0.4 at worst, allowing for omitted zero-point motion. Quantum ESPRESSO gives the energies, Wannier90 the function, pydefect the images' term and our DFT code the bands. Our own scripts find the share and the function's level and spread, and take spin–orbit coupling and off-mesh edges from a simpler hybrid.", "caveats": ["With r²SCAN's permittivity in place of a hybrid's, this version's gaps lay 0.1 eV under the published method's on average in 16 solids, and 0.3 eV under at most."]}, "notes": ["The crystal as relaxed in r²SCAN+rVV10 was calculated, with no atom moved, in a hybrid based on PBE whose share of exact exchange changes smoothly with the distance between electrons, from one value to another, and is half-way at 1.3 Å. That distance, set by a range parameter of 0.2 per bohr, is held fixed. Quantum ESPRESSO and Wannier90 tuned the share, and our DFT code gave the bands.", "The share at short range was tuned on a Wannier function of the topmost isolated valence bands (14 per formula unit), the one whose mean level was highest in a first trial. Its centre is at Te, and its spread is 3.54 Å²."], "values": {"band_gap_by_the_optimally_tuned_hybrid_in_eV": 1.29, "excess_of_the_least_direct_gap_over_the_band_gap_by_the_optimally_tuned_hybrid_in_eV": 0, "tuned_share_of_exact_exchange_at_short_range_in_%": 41.4, "spread_of_the_Wannier_function_that_it's_tuned_on_in_Å²": 3.54}, "structure": {"cell": {"a": 4.467, "b": 20.16, "c": 14.149}, "sites": [["Ba", "4a", 0, 0.1215, 0], ["Ba", "4a", 0, 0.1268, 0.3612], ["Y", "4a", 0, 0.204, 0.6625], ["Ga", "4a", 0, 0.4405, 0.2609], ["Te", "4a", 0, 0.0439, 0.653], ["Te", "4a", 0, 0.2969, 0.0175], ["Te", "4a", 0, 0.3126, 0.3168], ["Te", "4a", 0, 0.3518, 0.6795], ["Te", "4a", 0, 0.4984, 0.9207]], "relaxed_in": "r²SCAN+rVV10", "starting_structure": "a measured one from the Crystallography Open Database"}, "notes_on_the_results": {"notes": ["At long range the share is 13.2%, the inverse of the electronic permittivity, which by perturbation theory in r²SCAN is 7.57, the mean of the principal values 7.04, 7.56 and 8.11.", "In exact theory, taking an electron out of the highest filled level costs just that level's depth. A solid's bands are too spread out to show whether a hybrid obeys this, so it is asked of the function. In a cell of 54 atoms, with 0.22 eV added for the hole's periodic images, taking the electron out cost 0.20 eV more than the depth at a share of 25%, and 0.03 eV more than the depth at a share of 39%. A straight line through those gives the tuned share, 41.4%. An error of a tenth in the images' term would move that by 1.8 points.", "Band gap in the tuned hybrid, with spin–orbit coupling: 1.29 eV, direct, at Γ. Without the coupling the band gap is 1.57 eV. The change that the coupling makes was found on a coarser k-mesh."]}, "run_times": {"this_calculation": ["Our DFT code, r²SCAN DFPT permittivity and Born charges with their ground state (18 atoms, 81 k-points, further k-points of its own for the field's response): 3.2 min on 16 vCPUs (AMD EPYC).", "pydefect, image-charge correction: 2 s on 4 vCPUs (Intel Xeon).", "Our DFT code, PBE-based global hybrid single point (18 atoms, 24 k-points): 4.3 min on 32 vCPUs (AMD EPYC).", "Our DFT code, PBE-based global hybrid single point (18 atoms, 10 k-points): 10 min on 16 vCPUs (Intel Xeon).", "Our DFT code, PBE-based global hybrid single point with band energies (18 atoms, 24 k-points, bands at 3 k-points): 3.6 min on 32 vCPUs (AMD EPYC).", "Our DFT code, PBE-based global hybrid single point with band energies (18 atoms, 10 k-points, bands at 3 k-points): 4.5 min on 16 vCPUs (Intel Xeon).", "Our DFT code, range-separated hybrid single point (18 atoms, 24 k-points): 5.7 min on 32 vCPUs (Intel Xeon).", "Our DFT code, range-separated hybrid single point (18 atoms, 10 k-points): 2.7 min on 16 vCPUs (AMD EPYC).", "Our DFT code, r²SCAN+SOC single point with band energies (18 atoms, 20 k-points, with a search for the band edges over many further k-points): 2.4 min on 16 vCPUs (AMD EPYC).", "Our DFT code, PBE-based global hybrid+SOC single point (18 atoms, 10 k-points): 12 min on 32 vCPUs (Intel Xeon)."]}}